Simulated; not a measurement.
{"formula": "EuZn", "space_group": "Pm-3m", "property": "Bader charges", "method": {"name": "r²SCAN, with Bader's analysis of the density", "program": "our DFT code", "known_error": "In our tests on over 100 crystals, our DFT code's and VASP's mean charges of an element differed by 0.01 e in the median, and by about 0.3 e at most, in perchlorates, where our DFT code's match a calculation with all the electrons."}, "notes": ["A Bader charge is not an oxidation state: in a salt it's usually smaller, and in an alloy it also counts how the atoms share the space.", "Our own script averages the atoms' charges, and gives any maximum of the density on a bond between two like atoms of a non-metal or metalloid to those atoms.", "Electrons between the atoms, as in an electride, count as an atom's unless the density has a maximum there.", "The remaining notes are on the crystal's structure and ground state.", "r²SCAN puts Eu's filled 4f levels too high, which narrows the gap of a compound of divalent Eu or closes it, and its volume can be 5% too small.", "r²SCAN can choose the wrong magnetic order in a metal."], "caution": "The crystal's structure or ground state is in some doubt; see the notes after the results.", "structure": {"cell": {"a": 3.719}, "sites": [["Eu", "1a", 0, 0, 0], ["Zn", "1b", 0.5, 0.5, 0.5]], "relaxed_in": "r²SCAN", "starting_structure": "a measured one from the Crystallography Open Database"}, "values": {"mean_charges_e": {"Eu": 1.09, "Zn": -1.09}, "mean_basin_volumes_Å3": {"Eu": 22.5, "Zn": 28.9}}, "ground_state": {"method": "r²SCAN", "program": "our DFT code", "energy_above_hull_meV_per_atom": 0, "magnetic_order": "antiferromagnetic"}, "notes_on_the_results": {"notes": ["The remaining notes are on the crystal's structure and ground state.", "Its volume ends 7% smaller than in the measured structure from which it began, which is beyond the usual error.", "Learned potentials relaxed some other structures of this formula and put them higher, and DFT didn't calculate them, so one may still be lower.", "In its magnetic order, a distortion strains the crystal by up to 0.9%, which is averaged out in the structure that is given."]}, "run_times": {"this_property": ["Our DFT code, r²SCAN single point with Bader charges (4 atoms, 1,944 k-points, spin-polarised): 40 s on 4 vCPUs (AMD EPYC)."]}}